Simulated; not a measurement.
{"formula": "ScCmGe2O7", "space_group": "C2", "property": "relaxed structure and formation energy", "method": {"name": "r²SCAN", "program": "dft", "known_error": "On compounds of Pa to Cm in our tests, with or without rVV10, it missed over 50 measured formation enthalpies by 0.07 to 0.08 eV per atom and 147 volumes by 2.2% on average."}, "notes": ["DFT took every step of the relaxation. No distortion of lower symmetry was looked for, except any that an order of spins or orbitals brings, so the crystal may be unstable against one.", "The values with spin–orbit coupling rest on a further run, with no atom moved and the spins started along c. All the others leave it out. With Pa to Cm we haven't tested the coupling's effect on the formation energy against measurement, and it can differ much between functionals and between programs.", "The hull is built from a list of measured and predicted phases of these elements, in the same method. Most of those were relaxed by a learned potential and then loosely by DFT, which in a few left the potential's cell as it was.", "In our tests the cohesive energies of 22 transition metals missed by 0.4 eV per atom on average, and a compound carries its elements' errors in proportion.", "In our tests the cohesive energies of Th to Cm missed by up to 1 eV per atom.", "The density takes Cm's mass number as 247.", "A label such as O1 counts that element's sites, in the structure's order.", "Our list of phases has no other structure of this formula, so none was compared.", "Nearly all the compounds of Cm from which the hull is built are copies of like elements' compounds, so a missing competing phase is likelier than usual.", "Curium has no stable isotope, so this crystal is radioactive.", "The gap in r²SCAN is typically 20 to 30% too narrow, by our tests.", "With spin–orbit coupling a gap in r²SCAN is usually too narrow, so it needn't be nearer the real one than the gap without.", "r²SCAN can choose the wrong magnetic order, or give one to a crystal that really has none."], "caution": "Some of these results are doubtful; see the notes after them.", "values": {"formation_energy_eV_per_atom": -2.723, "energy_above_hull_meV_per_atom": 5, "cohesive_energy_eV_per_atom": 5.95, "band_gap_eV": 3.47, "gap_is_direct": true, "least_direct_gap_eV": 3.47, "density_g_per_cm3": 6.17, "volume_Å3_per_atom": 13.43, "magnetic_order": "ferromagnetic", "kind_of_order_is_decided_in_this_method": false, "net_moment_μB_per_formula_unit": 7.0, "formation_energy_with_spin_orbit_eV_per_atom": -2.716, "band_gap_with_spin_orbit_eV": 2.86, "dimensions_of_bonding": 3, "is_polar": true, "nearest_neighbours_Å": {"Ge–O": 1.74, "Sc–O": 2.07, "Cm–O": 2.3}, "neighbours": {"Sc": "6 O (2 at 2.07, 2 at 2.11 and 2 at 2.18 Å) [ScO₆ octahedron, angles 79 to 110°]", "Cm": "8 O (6 at 2.30 to 2.53 and 2 at 3.10 Å)", "Ge": "4 O (1 at 1.74, 2 at 1.75 and 1 at 1.79 Å) [GeO₄ tetrahedron, angles 98 to 115°]", "O1": "2 Ge at 1.79 Å (142° apart) and 2 Cm at 3.10 Å", "O2, O3 and O4": "1 Ge at 1.74 to 1.75 Å, 1 Sc at 2.07 to 2.18 Å and 1 Cm at 2.30 to 2.53 Å"}, "shortest_distances_of_other_pairs_Å": {"Ge–Ge": 3.38, "Cm–Ge": 3.43, "Sc–Ge": 3.45, "Sc–Cm": 3.54}, "lowest_mixture_of_other_formulas": [{"formula": "Cm2Ge2O7", "space_group": "P-1", "share_of_atoms": 0.5, "formation_energy_eV_per_atom": -2.683, "structure_is_by_analogy": true}, {"formula": "Sc2Ge2O7", "space_group": "Fd-3m", "share_of_atoms": 0.5, "formation_energy_eV_per_atom": -2.771, "structure_is_from": "the Materials Project"}], "energy_above_that_mixture_meV_per_atom": 5}, "structure": {"cell": {"a": 6.968, "b": 8.861, "c": 4.869, "beta": 100.6}, "sites": [["Sc", "2a", 0, 0, 0], ["Cm", "2a", 0, 0.3992, 0], ["Ge", "4c", 0.2255, 0.6829, 0.4196], ["O", "2b", 0, 0.6165, 0.5], ["O", "4c", 0.109, 0.1903, 0.2668], ["O", "4c", 0.2056, 0.8489, 0.2233], ["O", "4c", 0.2282, 0.0303, 0.7868]], "relaxed_in": "r²SCAN", "before_relaxation": {"source": "a guess, made by putting other elements into another crystal's structure, with its cell estimated from like compounds, by learned potentials and a fit to DFT's volumes", "space_group": "C2", "cell": {"a": 6.916, "b": 8.94, "c": 4.915, "beta": 101.37}, "sites": [["Sc", "2a", 0, 0, 0], ["Cm", "2a", 0, 0.3927, 0], ["Ge", "4c", 0.2269, 0.6826, 0.4146], ["O", "2b", 0, 0.6219, 0.5], ["O", "4c", 0.1037, 0.1895, 0.2694], ["O", "4c", 0.2116, 0.849, 0.2206], ["O", "4c", 0.2354, 0.0284, 0.7931]]}}, "notes_on_the_results": {"notes": ["Another state ties with parallel spins, which are shown by convention.", "The lowest orders that were compared lie within 1 meV per magnetic atom of each other, so in this method the crystal would order only below about 10 K, if at all, unless other pairs of spins couple more strongly.", "Through its 6 O, Sc shares edges with 3 Cm, and corners with 6 Ge. Through its 8 O, Cm shares edges with 3 Sc and 2 Ge, and corners with 2 Cm and 6 Ge. Through its 4 O, Ge shares an edge with 1 Cm, and corners with 3 Sc, 3 Cm and 1 Ge (Ge–O–Ge 142°).", "The formation energy is relative to hcp Sc (ferromagnetic in r²SCAN, unlike the real metal; the moments lower that metal by about 40 meV per Sc atom), antiferromagnetic distorted double hcp Cm, diamond Ge and O₂ molecules.", "The relaxed crystal is itself among the listed phases, one built by analogy with a form of GdScGe₂O₇.", "The magnetic order is undecided, since the lowest states are too close to rank with confidence.", "The gap depends on the order: in r²SCAN and on the same k-points, another state, with opposed spins and no net moment, has a gap that is 0.12 eV wider.", "The band gap is direct, at Γ. Both edges of the gap belong to the majority spin. The valence bands are as high at a point near k = (0.33, 0, −0.25), to within 0.01 eV. Here k is in the reciprocal axes of the conventional cell."]}, "run_times": {"relaxation_and_ground_state": ["r²SCAN single point, 8 runs (spin-polarised): from 12 s to 29 s (both of those: 22 atoms, 24 k-points, light settings) on 4 vCPUs, summing to 2.1 min.", "r²SCAN single point, 4 runs (spin-polarised): from 10 s (22 atoms, 32 k-points, light settings) to 55 s (22 atoms, 144 k-points) on 16 vCPUs (Intel Xeon), summing to 2.1 min.", "r²SCAN relaxation (11 atoms, 75 k-points, spin-polarised, 7 steps): 61 s on 16 vCPUs (Intel Xeon).", "r²SCAN single point with band energies, 2 runs (11 atoms, 288 k-points, spin-polarised): 62 s (bands at 16 k-points) and 65 s (bands at 132 k-points) on 16 vCPUs (Intel Xeon).", "r²SCAN single point with band energies (11 atoms, 48 k-points, bands at 13 k-points, spin-polarised): 42 s on 4 vCPUs (Intel Xeon).", "r²SCAN+SOC single point with band energies, 2 runs (11 atoms, 48 k-points): 49 s (bands at 13 k-points) and 4.4 min (with a search for the band edges over many further k-points) on 16 vCPUs (Intel Xeon).", "Together these used 3.0 vCPU-hours."]}}